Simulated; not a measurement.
{"kind": "a ferroelectric domain wall's energy and its barrier to moving", "material": "AlN", "phase": "wurtzite (P6₃mc), whose non-polar parent has flat hexagonal layers. That phase is assumed, and needn't be the stable one, nor switch in practice", "condition": "a bulk crystal strained across its polar axis, by +2% in both directions, with c relaxed, as in a film", "wall": "180° wall on (11-20), the armchair inversion boundary", "method": "Plane-wave PAW DFT at 0 K, with no applied field and no zero-point energy, in our DFT code, whose builds are named with the runs below. The main method is r²SCAN+rVV10, on whose forces the structures were relaxed. The periodic cell has 60 sites and two walls, and is 24 Å long. Its first two vectors are the single domain's, and its third was free, under that domain's own stress, so that the energies are enthalpies. The two domains were joined at a plane and relaxed, from 3 starts. The learned potential PET-MAD then relaxed 15 shaken or shifted copies of one wall, and found no other low form that passed our tests. The step is a climbing elastic band of 7 images, on which one wall moves by 1.58 Å to its next like place, everywhere at once. PET-MAD relaxed 4 starting paths, and DFT 1 of them, with steps that the potential proposed. All that was done again in r²SCAN and PBEsol, each from its own relaxed crystal. The values in LDA and HSE06 are single points on the main method's structures, stretched to each one's own lattice, which tend to agree better than separate relaxations would. Our DFT code's energies are on a 4×4×1 k-mesh through Γ, where the relaxations had it shifted, at a cutoff of 540 eV (510 in HSE06). Its search for lower electronic states was on for each of those points, which were closed shells, without spin. A real wall moves far more easily, by small nuclei and with the help of heat.", "numerical_checks": "In a few early wurtzites and PbTiO₃, VASP's wall energies and barriers on the same structures lay within 3% of these. In 19 walls a search three times as wide changed no energy by over 0.1%, and lowered no barrier by over 3.4 mJ/m² (7%). In short cells of 17 wurtzites and PbTiO₃ the RPA's wall energies lay 3 to 14% over r²SCAN's, and its barriers within 9%. In AgI, CuI and CuBr its energies were 25 to 290% higher, and its barriers up to 41%. In nine fluorites its energies lay within 3%, but for the Pbca wall's, which were about 10 mJ/m² (35 to 71%) lower, and its barriers were up to 54% higher. In longer cells GaN's values moved by under 1%, and the energy and barrier of PbTiO₃'s 90° wall by 1.5 and 11%.", "series": ["The 180° wall on (11-20), the armchair inversion boundary, in bulk AlN that is strained across its polar axis, changing the biaxial strain"], "lab_check": "No measured barrier or binding energy was found, nor any directly measured wall energy, so those are unchecked. The main method met five of six marks on walls' structure and gap, which were set beforehand. At GaN's (10-10) wall one domain's Ga layers lie 7.5 pm along c from the other's N layers, against a measured 8 ± 1 (7% less), and the wall expands by 4.7 pm, against 0 ± 4, which is the miss (1.7% of the planes' spacing; Labat et al., doi:10.1021/acsnano.5b03857). That plane is lower than (11-20), as is seen. The gap there is unchanged within 0.4%, where luminescence suggests a fall of 0.55% (arXiv:1607.04036). That met its mark only barely, so small changes of a gap shouldn't be trusted. In GaN with 31% Sc, the steps between facing columns are 2% larger for the metals, and 15% smaller for N, than those imaged in a film that its authors modelled at that share (arXiv:2312.08645).", "wall_energy_mJ_per_m2": {"r²SCAN+rVV10": 268.8, "r²SCAN": 256.8, "PBEsol": 262.7, "LDA": 276.7, "HSE06": 260.8}, "barrier_to_one_step_mJ_per_m2": {"r²SCAN+rVV10": 247.6, "r²SCAN": 249.4, "PBEsol": 222.3, "LDA": 233.6, "HSE06": 244.5}, "agreement": "The methods agree on the sign of the wall's energy, and span 7% of the largest value. The methods agree on the sign of the barrier, and span 11% of the largest value.", "frame": "The wall lies in the xy plane, with the domain A above it and B below, and a step moves it upwards, so that B grows. From the non-polar parent, A's cations are shifted against its anions towards +x, and B's towards −x, and at a 90° wall both towards +z as well. A row is a line of atoms along x.", "in_r²SCAN+rVV10": {"single_domain": {"lattice_Å": {"a": 3.166, "c": 4.914}, "tensile_stress_GPa": {"a": 9.0, "c": 0.0}, "change_of_polarisation_as_the_wall_passes_by_Berry_phases_µC_per_cm2": 251.0}, "expansion_across_the_wall_pm": 4, "offset_of_A's_cation_lattice_from_B's_along_x_and_y_pm": [66, 0], "rows_across_the_wall": {"columns": "element, height above the wall (Å), shift along x (Å) from the middle of its three anions in the basal plane and the two along c", "rows": ["Al -5.5 -0.554", "Al -5.5 -0.554", "Al -4.0 -0.555", "Al -4.0 -0.555", "Al -2.4 -0.557", "Al -2.4 -0.556", "Al -0.8 -0.448", "Al -0.8 -0.449", "Al 0.8 0.448", "Al 0.8 0.448", "Al 2.4 0.556", "Al 2.4 0.557", "Al 4.0 0.555", "Al 4.0 0.555", "Al 5.5 0.554", "Al 5.5 0.554"]}, "bonds_and_charges": {"about": "An ion's neighbours are the counter-ions within 1.27 times the mean of its three shortest bonds.", "in_a_domain": {"Al": {"ions_by_number_of_neighbours": {"4": 2}, "shortest_mean_longest_bond_Å": [1.903, 1.908, 1.91], "least_and_most_Bader_charge": [2.5, 2.5]}, "N": {"least_and_most_Bader_charge": [-2.5, -2.5]}}, "within_2.9_Å_of_the_wall": {"Al": {"ions_by_number_of_neighbours": {"4": 8}, "shortest_mean_longest_bond_Å": [1.88, 1.904, 1.925], "least_and_most_Bader_charge": [2.5, 2.5]}, "N": {"least_and_most_Bader_charge": [-2.5, -2.5]}}, "the_same_at_the_top_of_the_step": {"Al": {"ions_by_number_of_neighbours": {"4": 8}, "shortest_mean_longest_bond_Å": [1.868, 1.914, 2.343], "least_and_most_Bader_charge": [2.49, 2.5]}, "N": {"least_and_most_Bader_charge": [-2.51, -2.48]}}}, "step": {"wall's_area_in_the_cell_Å2": 26.9, "images'_energies_meV": [0, 158, 367, 416, 330, 416, 364, 156, 0], "share_of_the_step's_dipole_by_formal_charges": [0.0, 0.12, 0.24, 0.32, 0.5, 0.68, 0.77, 0.89, 1.0], "furthest_move": "Al, by 0.63 Å", "order": "The cell's 2 moving rows go one after another.", "field_that_would_tilt_every_image_below_the_start_to_first_order_MV_per_cm": 23.0}}, "in_r²SCAN": {"lattice_Å": {"a": 3.169, "c": 4.922}, "tensile_stress_GPa": {"a": 9.0, "c": 0.0}, "change_of_polarisation_as_the_wall_passes_by_Berry_phases_µC_per_cm2": 251.0}, "in_PBEsol": {"lattice_Å": {"a": 3.175, "c": 4.919}, "tensile_stress_GPa": {"a": 8.3, "c": 0.0}, "change_of_polarisation_as_the_wall_passes_by_Berry_phases_µC_per_cm2": 247.8}, "band_edges": {"about": "On the k-mesh, with the potentials lined up in the middles of the domains.", "r²SCAN+rVV10": {"gap_of_a_single_domain_eV": 4.467, "gap_of_the_cell_with_walls_eV": 4.349, "shifts_of_its_valence_and_conduction_edges_eV": [0.09, -0.03]}, "HSE06": {"gap_of_a_single_domain_eV": 5.2, "gap_of_the_cell_with_walls_eV": 5.084, "shifts_of_its_valence_and_conduction_edges_eV": [0.09, -0.03]}}, "structure_in_r²SCAN+rVV10": {"about": "The atoms within 5.5 Å of the plane where the domains were joined, in Å.", "cell": [[4.914, 0.0, 0.0], [0.0, 5.483, 0.0], [0.0, 2.742, 23.819]], "atoms": ["Al -0.256 1.738 -3.974", "Al 2.201 3.564 -3.974", "N 0.298 3.566 -3.973", "N 2.755 1.737 -3.973", "Al -0.259 4.481 -2.387", "Al 2.199 0.821 -2.387", "N 0.301 0.821 -2.392", "N 2.758 4.482 -2.392", "Al -0.243 1.756 -0.830", "Al 2.214 3.546 -0.830", "N 0.290 3.559 -0.825", "N 2.747 1.743 -0.825", "Al 0.392 4.498 0.836", "Al 2.849 0.805 0.836", "N -0.140 0.818 0.831", "N 2.317 4.485 0.831", "Al 0.408 1.739 2.393", "Al 2.865 3.563 2.393", "N -0.152 3.562 2.398", "N 2.306 1.740 2.398", "Al 0.406 4.479 3.981", "Al 2.863 0.823 3.981", "N -0.149 0.824 3.979", "N 2.309 4.478 3.979"]}, "run_times": ["r²SCAN+rVV10 relaxation of the unit cell in our DFT code, with starts or steps proposed by the learned potential PET-MAD, and its Berry phases, 2 runs (4 atoms): 26 to 32 s each on 8 vCPUs (AMD EPYC).", "r²SCAN+rVV10 relaxations and elastic bands of a clean wall in our DFT code, with starts or steps proposed by the learned potential PET-MAD (60 atoms): 369 s on 8 vCPUs (AMD EPYC).", "r²SCAN+rVV10 single points in our DFT code, with a search for lower electronic states (60 atoms): 43 s on 8 vCPUs (AMD EPYC).", "LDA relaxation of the unit cell in our DFT code, with starts or steps proposed by the learned potential PET-MAD, and its Berry phases, 2 runs (4 atoms): 17 to 24 s each on 8 vCPUs (AMD EPYC).", "LDA single points in our DFT code, with a search for lower electronic states (60 atoms): 25 s on 8 vCPUs (AMD EPYC).", "HSE06 relaxation of the unit cell in our DFT code, with starts or steps proposed by the learned potential PET-MAD, 2 runs (4 atoms): 19 to 27 s each on 8 vCPUs (AMD EPYC).", "HSE06 single points in our DFT code, with a search for lower electronic states (60 atoms): 25 s on one H200.", "r²SCAN relaxation of the unit cell in our DFT code, with starts or steps proposed by the learned potential PET-MAD, and its Berry phases, 2 runs (4 atoms): 22 to 35 s each on 8 vCPUs (AMD EPYC).", "r²SCAN relaxations and elastic bands of a clean wall in our DFT code, with starts or steps proposed by the learned potential PET-MAD (60 atoms): 312 s on 8 vCPUs (AMD EPYC).", "r²SCAN single points in our DFT code, with a search for lower electronic states (60 atoms): 33 s on 8 vCPUs (AMD EPYC).", "PBEsol relaxation of the unit cell in our DFT code, with starts or steps proposed by the learned potential PET-MAD, and its Berry phases, 2 runs (4 atoms): 20 to 24 s each on 8 vCPUs (AMD EPYC).", "PBEsol relaxations and elastic bands of a clean wall in our DFT code, with starts or steps proposed by the learned potential PET-MAD (60 atoms): 367 s on 8 vCPUs (AMD EPYC).", "PBEsol single points in our DFT code, with a search for lower electronic states (60 atoms): 26 s on 8 vCPUs (AMD EPYC)."]}